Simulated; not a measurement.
{"formula": "CuFeO(PO4)", "space_group": "Pnma", "property": "shifts of the vibrations at Γ with pressure", "method": {"name": "harmonic modes at Γ, from force constants by displacements in r²SCAN+U, in cells with 2% less and more volume, with the shape and atoms relaxed, in the same magnetic order", "program": "The DFT code, with our own scripts for the modes and their slopes", "known_error": "We haven't tested a magnet's slopes against measurement, but in 14 insulators without moments, half of 62 measured slopes, all under 10 cm⁻¹ per GPa, were met within 0.4."}, "notes": ["A Grüneisen parameter is −d ln ν/d ln V, and a slope is that times the frequency over the bulk modulus, both at zero pressure and 0 K.", "In our tests, two codes' Grüneisen parameters differed by up to 0.15 for lines above 170 cm⁻¹, and mostly by up to 0.4 for those from 90 to 150, and none under 90 was compared. For a line near 90 cm⁻¹ that pressure softens fast, they were −5.9 and −4.4.", "Polar modes are taken at their transverse frequencies.", "The magnetic order lowers the symmetry, and so splits some lines. Their means are given.", "The remaining notes are on the crystal's structure and ground state.", "r²SCAN+U can choose the wrong magnetic order, or give one to a crystal that really has none."], "caution": "The crystal's structure or ground state is in some doubt; see the notes after the results.", "structure": {"cell": {"a": 7.584, "b": 6.407, "c": 7.144}, "sites": [["Cu", "4a", 0, 0, 0], ["Fe", "4c", 0.1757, 0.25, 0.287], ["P", "4c", 0.3921, 0.25, 0.8691], ["O", "4c", 0.0687, 0.25, 0.5313], ["O", "4c", 0.2364, 0.25, 0.0042], ["O", "4c", 0.4152, 0.25, 0.3699], ["O", "8d", 0.1236, 0.5564, 0.2399]], "relaxed_in": "r²SCAN+U (U = 2.5 eV on Fe)", "starting_structure": "a measured one from the Crystallography Open Database"}, "values": {"highest_mode_slope_cm-1_per_GPa": 4.2, "highest_mode_gruneisen_parameter": 0.55, "least_gruneisen_parameter_of_modes_from_50_cm-1": -6.1, "modes": [{"frequency_cm-1": 90, "symmetry": "Au", "allowed_in": "neither Raman nor infrared", "gruneisen_parameter": -2.0, "slope_cm-1_per_GPa": -1.2, "kinetic_energy_and_motion": "Cu 37%, O 34%, Fe 23%"}, {"frequency_cm-1": 94, "symmetry": "B3g", "allowed_in": "Raman", "gruneisen_parameter": -6.1, "slope_cm-1_per_GPa": -3.9, "kinetic_energy_and_motion": "O 87%; turns PO₄ groups"}, {"frequency_cm-1": 110, "symmetry": "Au", "allowed_in": "neither Raman nor infrared", "gruneisen_parameter": -0.5, "slope_cm-1_per_GPa": -0.3, "kinetic_energy_and_motion": "Cu 67%, O 32%"}, {"frequency_cm-1": 114, "symmetry": "B1u", "allowed_in": "infrared", "gruneisen_parameter": 2.5, "slope_cm-1_per_GPa": 2.0, "kinetic_energy_and_motion": "Cu 56%, Fe 28%"}, {"frequency_cm-1": 126, "symmetry": "B2u", "allowed_in": "infrared", "gruneisen_parameter": 1.1, "slope_cm-1_per_GPa": 1.0, "kinetic_energy_and_motion": "Cu 93%"}, {"frequency_cm-1": 127, "symmetry": "Ag", "allowed_in": "Raman", "gruneisen_parameter": 0.3, "slope_cm-1_per_GPa": 0.2, "kinetic_energy_and_motion": "O 52%, Fe 28%, P 20%; shifts PO₄ groups"}, {"frequency_cm-1": 141, "symmetry": "B1g", "allowed_in": "Raman", "gruneisen_parameter": -0.7, "slope_cm-1_per_GPa": -0.7, "kinetic_energy_and_motion": "O 95%; turns PO₄ groups"}, {"frequency_cm-1": 141, "symmetry": "B3u", "allowed_in": "infrared", "gruneisen_parameter": 1.0, "slope_cm-1_per_GPa": 1.0, "kinetic_energy_and_motion": "Fe 41%, Cu 31%, O 18%"}, {"frequency_cm-1": 147, "symmetry": "B3g", "allowed_in": "Raman", "gruneisen_parameter": 0.5, "slope_cm-1_per_GPa": 0.5, "kinetic_energy_and_motion": "O 50%, Fe 41%"}, {"frequency_cm-1": 150, "symmetry": "Au", "allowed_in": "neither Raman nor infrared", "gruneisen_parameter": -0.4, "slope_cm-1_per_GPa": -0.4, "kinetic_energy_and_motion": "Cu 71%, O 15%"}, {"frequency_cm-1": 152, "symmetry": "B3u", "allowed_in": "infrared", "gruneisen_parameter": 1.4, "slope_cm-1_per_GPa": 1.4, "kinetic_energy_and_motion": "Cu 60%, O 29%"}, {"frequency_cm-1": 160, "symmetry": "B2u", "allowed_in": "infrared", "gruneisen_parameter": -0.1, "slope_cm-1_per_GPa": -0.1, "kinetic_energy_and_motion": "Cu 56%, O 30%"}, {"frequency_cm-1": 163, "symmetry": "B1g", "allowed_in": "Raman", "gruneisen_parameter": -0.2, "slope_cm-1_per_GPa": -0.3, "kinetic_energy_and_motion": "Fe 62%, O 22%, P 16%"}, {"frequency_cm-1": 168, "symmetry": "B1u", "allowed_in": "infrared", "gruneisen_parameter": 2.0, "slope_cm-1_per_GPa": 2.3, "kinetic_energy_and_motion": "Cu 56%, O 21%, Fe 18%"}, {"frequency_cm-1": 173, "symmetry": "B2g", "allowed_in": "Raman", "gruneisen_parameter": 0.25, "slope_cm-1_per_GPa": 0.3, "kinetic_energy_and_motion": "O 51%, Fe 29%, P 20%; shifts PO₄ groups"}, {"frequency_cm-1": 174, "symmetry": "B2u", "allowed_in": "infrared", "gruneisen_parameter": 0.11, "slope_cm-1_per_GPa": 0.1, "kinetic_energy_and_motion": "O 50%, Cu 40%"}, {"frequency_cm-1": 176, "symmetry": "Ag", "allowed_in": "Raman", "gruneisen_parameter": 1.52, "slope_cm-1_per_GPa": 1.8, "kinetic_energy_and_motion": "Fe 65%, O 26%"}, {"frequency_cm-1": 186, "symmetry": "B1u", "allowed_in": "infrared", "gruneisen_parameter": 1.04, "slope_cm-1_per_GPa": 1.3, "kinetic_energy_and_motion": "O 77%; turns PO₄ groups"}, {"frequency_cm-1": 190, "symmetry": "B3u", "allowed_in": "infrared", "gruneisen_parameter": 1.13, "slope_cm-1_per_GPa": 1.5, "kinetic_energy_and_motion": "O 63%, Cu 21%"}, {"frequency_cm-1": 195, "symmetry": "Au", "allowed_in": "neither Raman nor infrared", "gruneisen_parameter": -0.42, "slope_cm-1_per_GPa": -0.6, "kinetic_energy_and_motion": "O 52%, Cu 35%"}, {"frequency_cm-1": 196, "symmetry": "B1u", "allowed_in": "infrared", "gruneisen_parameter": 0.92, "slope_cm-1_per_GPa": 1.2, "kinetic_energy_and_motion": "Cu 50%, O 28%"}, {"frequency_cm-1": 196, "symmetry": "B2g", "allowed_in": "Raman", "gruneisen_parameter": 1.18, "slope_cm-1_per_GPa": 1.6, "kinetic_energy_and_motion": "O 76%"}, {"frequency_cm-1": 198, "symmetry": "Ag", "allowed_in": "Raman", "gruneisen_parameter": 0.19, "slope_cm-1_per_GPa": 0.3, "kinetic_energy_and_motion": "Fe 62%, O 36%"}, {"frequency_cm-1": 207, "symmetry": "B3u", "allowed_in": "infrared", "gruneisen_parameter": 0.84, "slope_cm-1_per_GPa": 1.2, "kinetic_energy_and_motion": "Fe 59%, Cu 19%, O 17%"}, {"frequency_cm-1": 211, "symmetry": "Au", "allowed_in": "neither Raman nor infrared", "gruneisen_parameter": 0.75, "slope_cm-1_per_GPa": 1.1, "kinetic_energy_and_motion": "O 40%, Cu 30%, Fe 21%"}, {"frequency_cm-1": 214, "symmetry": "B3g", "allowed_in": "Raman", "gruneisen_parameter": 0.41, "slope_cm-1_per_GPa": 0.6, "kinetic_energy_and_motion": "O 67%, Fe 32%; turns PO₄ groups"}, {"frequency_cm-1": 235, "symmetry": "B2u", "allowed_in": "infrared", "gruneisen_parameter": 0.33, "slope_cm-1_per_GPa": 0.5, "kinetic_energy_and_motion": "O 65%, Fe 18%, Cu 17%; turns PO₄ groups"}, {"frequency_cm-1": 238, "symmetry": "B2g", "allowed_in": "Raman", "gruneisen_parameter": 1.97, "slope_cm-1_per_GPa": 3.2, "kinetic_energy_and_motion": "O 64%, Fe 26%"}, {"frequency_cm-1": 244, "symmetry": "B1g", "allowed_in": "Raman", "gruneisen_parameter": 1.14, "slope_cm-1_per_GPa": 1.9, "kinetic_energy_and_motion": "O 85%"}, {"frequency_cm-1": 249, "symmetry": "B2g", "allowed_in": "Raman", "gruneisen_parameter": 2.79, "slope_cm-1_per_GPa": 4.7, "kinetic_energy_and_motion": "Fe 67%, O 29%"}, {"frequency_cm-1": 259, "symmetry": "B3u", "allowed_in": "infrared", "gruneisen_parameter": 0.36, "slope_cm-1_per_GPa": 0.7, "kinetic_energy_and_motion": "Cu 84%"}, {"frequency_cm-1": 271, "symmetry": "Ag", "allowed_in": "Raman", "gruneisen_parameter": 1.44, "slope_cm-1_per_GPa": 2.7, "kinetic_energy_and_motion": "O 73%, P 23%; shifts PO₄ groups"}, {"frequency_cm-1": 280, "symmetry": "B2u", "allowed_in": "infrared", "gruneisen_parameter": 1.18, "slope_cm-1_per_GPa": 2.3, "kinetic_energy_and_motion": "O 43%, Cu 42%, Fe 15%"}, {"frequency_cm-1": 286, "symmetry": "Au", "allowed_in": "neither Raman nor infrared", "gruneisen_parameter": 1.66, "slope_cm-1_per_GPa": 3.2, "kinetic_energy_and_motion": "O 53%, Cu 35%"}, {"frequency_cm-1": 292, "symmetry": "Ag", "allowed_in": "Raman", "gruneisen_parameter": 2.19, "slope_cm-1_per_GPa": 4.4, "kinetic_energy_and_motion": "O 78%, Fe 18%; stretches Fe–O"}, {"frequency_cm-1": 303, "symmetry": "B1u", "allowed_in": "infrared", "gruneisen_parameter": 2.04, "slope_cm-1_per_GPa": 4.2, "kinetic_energy_and_motion": "Cu 39%, O 35%, Fe 23%"}, {"frequency_cm-1": 305, "symmetry": "B3u", "allowed_in": "infrared", "gruneisen_parameter": 1.04, "slope_cm-1_per_GPa": 2.2, "kinetic_energy_and_motion": "O 54%, Fe 30%"}, {"frequency_cm-1": 322, "symmetry": "B1u", "allowed_in": "infrared", "gruneisen_parameter": 0.83, "slope_cm-1_per_GPa": 1.8, "kinetic_energy_and_motion": "O 44%, Fe 31%, Cu 22%"}, {"frequency_cm-1": 325, "symmetry": "B2g", "allowed_in": "Raman", "gruneisen_parameter": 1.11, "slope_cm-1_per_GPa": 2.5, "kinetic_energy_and_motion": "O 51%, Fe 40%"}, {"frequency_cm-1": 332, "symmetry": "B3u", "allowed_in": "infrared", "gruneisen_parameter": 2.09, "slope_cm-1_per_GPa": 4.8, "kinetic_energy_and_motion": "O 48%, Cu 37%"}, {"frequency_cm-1": 336, "symmetry": "B2u", "allowed_in": "infrared", "gruneisen_parameter": 0.81, "slope_cm-1_per_GPa": 1.9, "kinetic_energy_and_motion": "O 82%"}, {"frequency_cm-1": 342, "symmetry": "B1u", "allowed_in": "infrared", "gruneisen_parameter": 1.91, "slope_cm-1_per_GPa": 4.5, "kinetic_energy_and_motion": "Fe 38%, O 37%; stretches Fe–O"}, {"frequency_cm-1": 346, "symmetry": "Ag", "allowed_in": "Raman", "gruneisen_parameter": 1.26, "slope_cm-1_per_GPa": 3.0, "kinetic_energy_and_motion": "O 86%"}, {"frequency_cm-1": 349, "symmetry": "Au", "allowed_in": "neither Raman nor infrared", "gruneisen_parameter": 1.05, "slope_cm-1_per_GPa": 2.5, "kinetic_energy_and_motion": "O 80%"}, {"frequency_cm-1": 362, "symmetry": "B3g", "allowed_in": "Raman", "gruneisen_parameter": 0.84, "slope_cm-1_per_GPa": 2.1, "kinetic_energy_and_motion": "O 84%"}, {"frequency_cm-1": 362, "symmetry": "B2g", "allowed_in": "Raman", "gruneisen_parameter": 1.26, "slope_cm-1_per_GPa": 3.1, "kinetic_energy_and_motion": "O 86%"}, {"frequency_cm-1": 365, "symmetry": "B1g", "allowed_in": "Raman", "gruneisen_parameter": 0.93, "slope_cm-1_per_GPa": 2.3, "kinetic_energy_and_motion": "O 82%, Fe 15%"}, {"frequency_cm-1": 376, "symmetry": "B3u", "allowed_in": "infrared", "gruneisen_parameter": 1.55, "slope_cm-1_per_GPa": 4.0, "kinetic_energy_and_motion": "O 85%; stretches Fe–O"}, {"frequency_cm-1": 380, "symmetry": "B3g", "allowed_in": "Raman", "gruneisen_parameter": 1.11, "slope_cm-1_per_GPa": 2.9, "kinetic_energy_and_motion": "O 83%; stretches Fe–O and Cu–O"}, {"frequency_cm-1": 395, "symmetry": "B1u", "allowed_in": "infrared", "gruneisen_parameter": 0.93, "slope_cm-1_per_GPa": 2.5, "kinetic_energy_and_motion": "O 68%, Cu 19%"}, {"frequency_cm-1": 396, "symmetry": "B1g", "allowed_in": "Raman", "gruneisen_parameter": 0.93, "slope_cm-1_per_GPa": 2.5, "kinetic_energy_and_motion": "O 89%; bends PO₄ groups"}, {"frequency_cm-1": 422, "symmetry": "B2u", "allowed_in": "infrared", "gruneisen_parameter": 1.07, "slope_cm-1_per_GPa": 3.1, "kinetic_energy_and_motion": "O 82%; stretches Fe–O"}, {"frequency_cm-1": 424, "symmetry": "Au", "allowed_in": "neither Raman nor infrared", "gruneisen_parameter": 0.96, "slope_cm-1_per_GPa": 2.8, "kinetic_energy_and_motion": "O 81%; bends PO₄ groups"}, {"frequency_cm-1": 444, "symmetry": "Ag", "allowed_in": "Raman", "gruneisen_parameter": 0.75, "slope_cm-1_per_GPa": 2.3, "kinetic_energy_and_motion": "O 95%; bends PO₄ groups"}, {"frequency_cm-1": 460, "symmetry": "B2g", "allowed_in": "Raman", "gruneisen_parameter": 0.79, "slope_cm-1_per_GPa": 2.5, "kinetic_energy_and_motion": "O 92%; bends PO₄ groups"}, {"frequency_cm-1": 466, "symmetry": "B1g", "allowed_in": "Raman", "gruneisen_parameter": 0.63, "slope_cm-1_per_GPa": 2.0, "kinetic_energy_and_motion": "O 97%; stretches Cu–O"}, {"frequency_cm-1": 471, "symmetry": "B3u", "allowed_in": "infrared", "gruneisen_parameter": 1.03, "slope_cm-1_per_GPa": 3.3, "kinetic_energy_and_motion": "O 91%; bends PO₄ groups"}, {"frequency_cm-1": 475, "symmetry": "B1u", "allowed_in": "infrared", "gruneisen_parameter": 0.74, "slope_cm-1_per_GPa": 2.4, "kinetic_energy_and_motion": "O 90%; bends PO₄ groups"}, {"frequency_cm-1": 478, "symmetry": "B3g", "allowed_in": "Raman", "gruneisen_parameter": 0.68, "slope_cm-1_per_GPa": 2.2, "kinetic_energy_and_motion": "O 98%; stretches Cu–O"}, {"frequency_cm-1": 491, "symmetry": "B2u", "allowed_in": "infrared", "gruneisen_parameter": 0.72, "slope_cm-1_per_GPa": 2.4, "kinetic_energy_and_motion": "O 86%; stretches Cu–O"}, {"frequency_cm-1": 493, "symmetry": "Au", "allowed_in": "neither Raman nor infrared", "gruneisen_parameter": 0.71, "slope_cm-1_per_GPa": 2.4, "kinetic_energy_and_motion": "O 86%; stretches Cu–O"}, {"frequency_cm-1": 532, "symmetry": "Ag", "allowed_in": "Raman", "gruneisen_parameter": 1.26, "slope_cm-1_per_GPa": 4.6, "kinetic_energy_and_motion": "O 90%; stretches Fe–O"}, {"frequency_cm-1": 556, "symmetry": "B3u", "allowed_in": "infrared", "gruneisen_parameter": 0.68, "slope_cm-1_per_GPa": 2.6, "kinetic_energy_and_motion": "O 70%, P 25%; bends PO₄ groups"}, {"frequency_cm-1": 562, "symmetry": "Au", "allowed_in": "neither Raman nor infrared", "gruneisen_parameter": 0.68, "slope_cm-1_per_GPa": 2.6, "kinetic_energy_and_motion": "O 64%, P 28%; bends PO₄ groups"}, {"frequency_cm-1": 566, "symmetry": "B2u", "allowed_in": "infrared", "gruneisen_parameter": 0.66, "slope_cm-1_per_GPa": 2.6, "kinetic_energy_and_motion": "O 60%, P 33%; bends PO₄ groups"}, {"frequency_cm-1": 569, "symmetry": "B1g", "allowed_in": "Raman", "gruneisen_parameter": 0.4, "slope_cm-1_per_GPa": 1.6, "kinetic_energy_and_motion": "O 69%, P 29%; bends PO₄ groups"}, {"frequency_cm-1": 569, "symmetry": "B1u", "allowed_in": "infrared", "gruneisen_parameter": 0.72, "slope_cm-1_per_GPa": 2.8, "kinetic_energy_and_motion": "O 78%, P 15%; stretches Fe–O"}, {"frequency_cm-1": 573, "symmetry": "B3g", "allowed_in": "Raman", "gruneisen_parameter": 0.43, "slope_cm-1_per_GPa": 1.7, "kinetic_energy_and_motion": "O 68%, P 31%; bends PO₄ groups"}, {"frequency_cm-1": 575, "symmetry": "Ag", "allowed_in": "Raman", "gruneisen_parameter": 0.38, "slope_cm-1_per_GPa": 1.5, "kinetic_energy_and_motion": "O 63%, P 30%; bends PO₄ groups"}, {"frequency_cm-1": 577, "symmetry": "B3u", "allowed_in": "infrared", "gruneisen_parameter": 0.85, "slope_cm-1_per_GPa": 3.3, "kinetic_energy_and_motion": "O 84%; stretches Fe–O"}, {"frequency_cm-1": 582, "symmetry": "B2g", "allowed_in": "Raman", "gruneisen_parameter": 1.12, "slope_cm-1_per_GPa": 4.5, "kinetic_energy_and_motion": "O 84%; stretches Fe–O"}, {"frequency_cm-1": 590, "symmetry": "B2g", "allowed_in": "Raman", "gruneisen_parameter": 0.48, "slope_cm-1_per_GPa": 1.9, "kinetic_energy_and_motion": "O 68%, P 26%; bends PO₄ groups"}, {"frequency_cm-1": 592, "symmetry": "B1u", "allowed_in": "infrared", "gruneisen_parameter": 0.97, "slope_cm-1_per_GPa": 3.9, "kinetic_energy_and_motion": "O 77%, P 18%; stretches Fe–O"}, {"frequency_cm-1": 616, "symmetry": "Ag", "allowed_in": "Raman", "gruneisen_parameter": 0.59, "slope_cm-1_per_GPa": 2.5, "kinetic_energy_and_motion": "O 81%, P 19%; bends PO₄ groups"}, {"frequency_cm-1": 619, "symmetry": "B1u", "allowed_in": "infrared", "gruneisen_parameter": 0.54, "slope_cm-1_per_GPa": 2.3, "kinetic_energy_and_motion": "O 80%, P 19%; bends PO₄ groups"}, {"frequency_cm-1": 622, "symmetry": "B3u", "allowed_in": "infrared", "gruneisen_parameter": 0.57, "slope_cm-1_per_GPa": 2.4, "kinetic_energy_and_motion": "O 74%, P 22%; bends PO₄ groups"}, {"frequency_cm-1": 627, "symmetry": "B2g", "allowed_in": "Raman", "gruneisen_parameter": 0.53, "slope_cm-1_per_GPa": 2.3, "kinetic_energy_and_motion": "O 79%, P 20%; bends PO₄ groups"}, {"frequency_cm-1": 965, "symmetry": "Au", "allowed_in": "neither Raman nor infrared", "gruneisen_parameter": 0.99, "slope_cm-1_per_GPa": 6.5, "kinetic_energy_and_motion": "O 64%, P 36%; stretches P–O antisymmetrically"}, {"frequency_cm-1": 967, "symmetry": "B2u", "allowed_in": "infrared", "gruneisen_parameter": 0.99, "slope_cm-1_per_GPa": 6.6, "kinetic_energy_and_motion": "O 63%, P 37%; stretches P–O antisymmetrically"}, {"frequency_cm-1": 972, "symmetry": "B3g", "allowed_in": "Raman", "gruneisen_parameter": 0.97, "slope_cm-1_per_GPa": 6.4, "kinetic_energy_and_motion": "O 63%, P 37%; stretches P–O antisymmetrically"}, {"frequency_cm-1": 978, "symmetry": "B1g", "allowed_in": "Raman", "gruneisen_parameter": 0.95, "slope_cm-1_per_GPa": 6.3, "kinetic_energy_and_motion": "O 61%, P 38%; stretches P–O antisymmetrically"}, {"frequency_cm-1": 979, "symmetry": "Ag", "allowed_in": "Raman", "gruneisen_parameter": 0.94, "slope_cm-1_per_GPa": 6.3, "kinetic_energy_and_motion": "O 74%, P 25%; stretches P–O"}, {"frequency_cm-1": 984, "symmetry": "B1u", "allowed_in": "infrared", "gruneisen_parameter": 0.9, "slope_cm-1_per_GPa": 6.1, "kinetic_energy_and_motion": "O 81%, P 18%; stretches P–O"}, {"frequency_cm-1": 986, "symmetry": "B3u", "allowed_in": "infrared", "gruneisen_parameter": 0.85, "slope_cm-1_per_GPa": 5.7, "kinetic_energy_and_motion": "O 95%; stretches P–O"}, {"frequency_cm-1": 990, "symmetry": "B2g", "allowed_in": "Raman", "gruneisen_parameter": 0.81, "slope_cm-1_per_GPa": 5.5, "kinetic_energy_and_motion": "O 93%; stretches P–O"}, {"frequency_cm-1": 1036, "symmetry": "Ag", "allowed_in": "Raman", "gruneisen_parameter": 0.75, "slope_cm-1_per_GPa": 5.3, "kinetic_energy_and_motion": "O 84%, P 16%; stretches P–O"}, {"frequency_cm-1": 1037, "symmetry": "B1u", "allowed_in": "infrared", "gruneisen_parameter": 0.79, "slope_cm-1_per_GPa": 5.6, "kinetic_energy_and_motion": "O 76%, P 24%; stretches P–O"}, {"frequency_cm-1": 1067, "symmetry": "B2g", "allowed_in": "Raman", "gruneisen_parameter": 0.68, "slope_cm-1_per_GPa": 5.0, "kinetic_energy_and_motion": "O 65%, P 35%; stretches P–O antisymmetrically"}, {"frequency_cm-1": 1073, "symmetry": "B3u", "allowed_in": "infrared", "gruneisen_parameter": 0.82, "slope_cm-1_per_GPa": 6.0, "kinetic_energy_and_motion": "O 61%, P 39%; stretches P–O antisymmetrically"}, {"frequency_cm-1": 1079, "symmetry": "Ag", "allowed_in": "Raman", "gruneisen_parameter": 0.65, "slope_cm-1_per_GPa": 4.8, "kinetic_energy_and_motion": "O 63%, P 37%; stretches P–O antisymmetrically"}, {"frequency_cm-1": 1100, "symmetry": "B3u", "allowed_in": "infrared", "gruneisen_parameter": 0.53, "slope_cm-1_per_GPa": 4.0, "kinetic_energy_and_motion": "O 68%, P 32%; stretches P–O antisymmetrically"}, {"frequency_cm-1": 1108, "symmetry": "B2g", "allowed_in": "Raman", "gruneisen_parameter": 0.72, "slope_cm-1_per_GPa": 5.4, "kinetic_energy_and_motion": "O 62%, P 38%; stretches P–O antisymmetrically"}, {"frequency_cm-1": 1127, "symmetry": "B1u", "allowed_in": "infrared", "gruneisen_parameter": 0.55, "slope_cm-1_per_GPa": 4.2, "kinetic_energy_and_motion": "O 63%, P 37%; stretches P–O antisymmetrically"}], "bulk_modulus_GPa": 146, "percent_change_of_axes_for_1_percent_of_volume": {"a": 0.64, "b": 0.17, "c": 0.19}}, "ground_state": {"method": "r²SCAN+U", "program": "dft", "energy_above_hull_meV_per_atom": 0, "magnetic_order": "antiferromagnetic"}, "notes_on_the_results": {"notes": ["A separate calculation of its harmonic spectrum, by frozen waves, found no imaginary mode at its own wavevectors.", "The remaining notes are on the crystal's structure and ground state.", "In its magnetic order, a distortion shifts atoms by up to 0.02 Å, which is averaged out in the structure that is given.", "The crystal has moments on Cu, which has no U, and in our tests on such compounds the gap in r²SCAN+U was typically a third of HSE06's."]}, "run_times": {"this_property": ["r²SCAN+U relaxation in a fixed cell, 9 runs (64 atoms, 60 k-points, spin-polarised): from 2.2 min (3 steps) to 4.4 min (6 steps) on 16 vCPUs, summing to 26 min.", "r²SCAN+U finite-difference Γ-point phonons with their ground state, 3 runs (64 atoms, 24 k-points, spin-polarised): 57 min to 2.0 h each on 16 vCPUs (AMD EPYC), summing to 4.1 h.", "Together these used 72 vCPU-hours."]}}